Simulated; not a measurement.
{"formula": "MgPtAl", "space_group": "Pnma", "property": "plasma frequency and Fermi velocity", "method": {"name": "r²SCAN", "program": "The DFT code and BoltzTraP2 26.3.1", "known_error": "In our tests on 28 metals, its plasma frequencies missed the measured ones by 13% in the median and were mostly too high, most of all in the magnets Fe and FeSn, at 1.7 and 2.6 times the measured."}, "notes": ["BoltzTraP2 interpolated the bands from 1176 irreducible k-points. The sums over the Fermi surface are at 300 K, without spin–orbit coupling. The plasma frequency is Drude's, unscreened. All electrons are taken to have one mean free path λ, which isn't calculated. Correlations that make electrons heavier are left out."], "structure": {"cell": {"a": 6.458, "b": 4.006, "c": 7.789}, "sites": [["Mg", "4c", 0.0334, 0.25, 0.1663], ["Pt", "4c", 0.271, 0.25, 0.8646], ["Al", "4c", 0.1464, 0.25, 0.5536]], "relaxed_in": "r²SCAN", "starting_structure": "a calculated one from the Open Quantum Materials Database"}, "values": {"plasma_frequency_eV": 5.84, "rms_fermi_velocity_1e5_m_per_s": 8.16, "resistivity_times_mean_free_path_1e-16_ohm_m2": 12.6, "lowest_plasma_frequency_eV": 5.31, "highest_plasma_frequency_eV": 6.35, "resistivity_times_mean_free_path_along_best_axis_1e-16_ohm_m2": 10.4, "resistivity_times_mean_free_path_along_worst_axis_1e-16_ohm_m2": 15.0}, "ground_state": {"method": "r²SCAN", "program": "dft", "energy_above_hull_meV_per_atom": 0, "magnetic_order": "none"}, "notes_on_the_results": {"notes": ["The plasma frequency is 6.35 eV along b, 5.82 along c and 5.31 along a, with a root mean square of 5.84. On their own k-mesh, these sums have 0.33 states per eV and atom at the Fermi level.", "The resistivity times λ is 10.4 × 10⁻¹⁶ Ω m² along b, 13.1 along c and 15.0 along a, with a harmonic mean of 12.6."]}, "run_times": {"this_property": ["r²SCAN single point with band energies, 7 runs (12 atoms, 224 k-points): from 8 s (bands at 75 k-points) to 25 s (bands at 1,176 k-points) on 16 vCPUs (AMD EPYC), summing to 94 s.", "BoltzTraP2, band interpolation and Boltzmann transport, 4 runs (12 atoms, 8 bands): from 9 s (75 irreducible k-points) to 20 s (1,176 irreducible k-points) on 4 vCPUs, summing to 53 s.", "Together these used 29 vCPU-minutes."]}}